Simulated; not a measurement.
{"formula": "Fe2Ni5Ga", "space_group": "Fmmm", "property": "plasma frequency and Fermi velocity", "method": {"name": "r²SCAN", "program": "The DFT code and BoltzTraP2 26.3.1", "known_error": "In our tests on 28 metals, its plasma frequencies missed the measured ones by 13% in the median and were mostly too high, most of all in the magnets Fe and FeSn, at 1.7 and 2.6 times the measured."}, "notes": ["BoltzTraP2 interpolated the bands from 1045 irreducible k-points. The sums over the Fermi surface are at 300 K, without spin–orbit coupling. The plasma frequency is Drude's, unscreened. All electrons are taken to have one mean free path λ, which isn't calculated. Correlations that make electrons heavier are left out.", "These are the figures of the magnetic order that is given, and can change much with that order.", "The remaining notes are on the crystal's structure and ground state.", "r²SCAN puts the magnetic metals Cr, Fe and Co too low in energy beside many of their compounds, so one that has been made can seem unstable, most of all where that element is among its competing phases.", "r²SCAN can give a metal moments that are too large, or that the real one lacks, and can choose the wrong order."], "structure": {"cell": {"a": 5.04, "b": 6.927, "c": 10.237}, "sites": [["Fe", "8i", 0, 0, 0.2454], ["Ni", "4a", 0, 0, 0], ["Ni", "16j", 0.25, 0.25, 0.1254], ["Ga", "4b", 0, 0, 0.5]], "relaxed_in": "r²SCAN", "starting_structure": "a calculated one from the Alexandria database"}, "values": {"plasma_frequency_eV": 5.36, "rms_fermi_velocity_1e5_m_per_s": 4.59, "resistivity_times_mean_free_path_1e-16_ohm_m2": 9.85, "lowest_plasma_frequency_eV": 4.87, "highest_plasma_frequency_eV": 5.74, "resistivity_times_mean_free_path_along_best_axis_1e-16_ohm_m2": 8.24, "resistivity_times_mean_free_path_along_worst_axis_1e-16_ohm_m2": 13.0, "spin_polarisation_of_current_percent": 61}, "ground_state": {"method": "r²SCAN", "program": "dft", "energy_above_hull_meV_per_atom": 30, "magnetic_order": "ferromagnetic"}, "notes_on_the_results": {"notes": ["The plasma frequency is 5.74 eV along b, 5.43 along a and 4.87 along c, with a root mean square of 5.36.", "The resistivity times λ is 8.24 × 10⁻¹⁶ Ω m² along a, 9.42 along b and 13.0 along c, with a harmonic mean of 9.85.", "The mean plasma frequency is 4.80 eV for the majority spin and 2.38 eV for the minority spin, which add in squares. In these sums the two spins have 0.16 and 0.43 states per eV and atom, with root-mean-square velocities of 7.90 and 2.38 × 10⁵ m/s. With one relaxation time, the current's spin polarisation is 61%, in favour of the majority spin."]}, "run_times": {"this_property": ["r²SCAN single point with band energies, 7 runs (8 atoms, 1,024 k-points, spin-polarised): from 20 s (bands at 175 k-points) to 41 s (bands at 320 k-points) on 16 vCPUs (AMD EPYC), summing to 3.0 min.", "BoltzTraP2, band interpolation and Boltzmann transport, 3 runs (8 atoms): from 25 s (11 bands, 175 irreducible k-points) to 41 s (13 bands, 1,045 irreducible k-points) on 4 vCPUs (AMD EPYC), summing to 93 s.", "Together these used 55 vCPU-minutes."]}}